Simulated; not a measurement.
{"formula": "ScRhO3", "space_group": "P2_1/c", "property": "band gap", "method": {"name": "HSE06, without phonons or spin–orbit coupling, but for the values that name the coupling", "program": "dft"}, "notes": ["If this gap lies between the filled and the empty d levels of Rh, excitations within that shell can absorb light far below it."], "structure": {"cell": {"a": 7.466, "b": 7.45, "c": 10.293, "beta": 133.11}, "sites": [["Sc", "4e", 0.0639, 0.2342, 0.2891], ["Sc", "4e", 0.432, 0.7409, 0.7252], ["Rh", "2a", 0, 0, 0], ["Rh", "2b", 0.5, 0, 0], ["Rh", "2c", 0, 0, 0.5], ["Rh", "2d", 0.5, 0, 0.5], ["O", "4e", 0.0734, 0.7483, 0.9643], ["O", "4e", 0.1471, 0.5452, 0.7535], ["O", "4e", 0.2139, 0.5985, 0.2535], ["O", "4e", 0.2923, 0.1009, 0.5456], ["O", "4e", 0.3484, 0.0361, 0.1081], ["O", "4e", 0.4251, 0.25, 0.3899]], "relaxed_in": "r²SCAN", "starting_structure": "a calculated one from the Materials Project"}, "values": {"band_gap_eV": 2.97, "gap_type": "direct", "valence_top_at": "Γ", "conduction_bottom_at": "Γ", "least_direct_gap_eV": 2.97, "band_gap_with_spin_orbit_eV": 2.96}, "ground_state": {"method": "r²SCAN", "program": "dft", "energy_above_hull_meV_per_atom": 2, "band_gap_eV": 1.53, "magnetic_order": "none"}, "notes_on_the_results": {"notes": ["The gap with spin–orbit coupling is HSE06's, less the 0.01 eV that the coupling takes from the gap in r²SCAN on this structure.", "The remaining notes are on the crystal's structure and ground state.", "An estimate puts this formula's other structure higher. It rests on a stored DFT result in the DFT code's r²SCAN+rVV10, shifted by a fit to the scale of the DFT code's r²SCAN. Only the shift depends on a structure that a learned potential relaxed."], "on_the_method": {"known_error": "In our tests on 13 compounds of Ru, Rh or Os without moments, to which it gave under 2.3 eV, HSE06's gap was always wider than the measured one, by 0.35 eV on average."}}, "run_times": {"this_property": ["HSE06 single point with band energies (40 atoms, 3×3×3 k-mesh, bands at 8 k-points): 72 s on 16 vCPUs (AMD EPYC).", "r²SCAN+SOC single point with band energies (40 atoms, 3×3×3 k-mesh, with a search for the band edges over many further k-points): 46 s on 16 vCPUs (AMD EPYC).", "Together these used 31 vCPU-minutes.", "Of these, the runs added for a study of the band edges with spin–orbit coupling (methods run: r²SCAN+SOC) used 12 vCPU-minutes.", "A calculation may also rest on runs that weren't added for it."]}}